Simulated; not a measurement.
{"formula": "Rb2LiAsO4", "space_group": "Cmc2_1", "property": "elastic stiffness", "method": {"name": "r²SCAN, from the stresses under strains of about 1% with the atoms relaxed, at 0 K", "program": "dft", "known_error": "In our tests of r²SCAN on semiconductors and insulators without moments, the bulk modulus was typically 6% from the measured one (167 crystals), and the shear modulus 4%, mostly too high (57)."}, "notes": ["The constants are the independent ones, in Voigt's notation, with x along a and y in the plane of a and b.", "The first three moduli are a polycrystal's, as Hill's means of Reuss's and Voigt's bounds, and they give the sound speeds and the Debye temperature. The hydrostatic bulk modulus is a single crystal's, in the limit of zero pressure. The minimum conductivity is Cahill's estimate of what vibrations alone would carry in the same solid fully disordered, at high temperature, and isn't the crystal's.", "An elastically stable crystal can still have unstable vibrations.", "The remaining notes are on the crystal's structure and ground state.", "The gap in r²SCAN is typically 20 to 30% too narrow, by our tests."], "values": {"bulk_modulus_GPa": 39.0, "shear_modulus_GPa": 13.6, "young_modulus_GPa": 36.6, "poisson_ratio": 0.34, "elastically_stable": true, "elastic_constants_GPa": {"C11": 90.1, "C12": 21.5, "C13": 18.2, "C22": 54.5, "C23": 28.0, "C33": 75.1, "C44": 11.0, "C55": 8.0, "C66": 8.1}, "density_g_per_cm3": 3.93, "hydrostatic_bulk_modulus_GPa": 38.5, "bulk_modulus_bounds_GPa": [38.5, 39.5], "shear_modulus_bounds_GPa": [11.7, 15.6], "universal_anisotropy_index": 1.7, "bulk_over_shear_modulus": 2.86, "young_moduli_along_x_y_z_GPa": [80.8, 41.5, 60.1], "linear_compressibilities_along_x_y_z_per_TPa": [6.79, 12.0, 7.21], "longitudinal_sound_speed_km_per_s": 3.81, "transverse_sound_speed_km_per_s": 1.86, "mean_sound_speed_km_per_s": 2.09, "debye_temperature_K": 243, "minimum_lattice_thermal_conductivity_W_per_m_K": 0.64}, "structure": {"cell": {"a": 5.803, "b": 11.713, "c": 7.876}, "sites": [["Rb", "4a", 0, 0.0583, 0], ["Rb", "4a", 0, 0.3962, 0.1483], ["Li", "4a", 0, 0.2039, 0.4192], ["As", "4a", 0, 0.3103, 0.7055], ["O", "4a", 0, 0.1666, 0.6732], ["O", "4a", 0, 0.3665, 0.5062], ["O", "8b", 0.2373, 0.355, 0.8107]], "relaxed_in": "r²SCAN", "starting_structure": "a measured one from the Crystallography Open Database"}, "ground_state": {"method": "r²SCAN", "program": "dft", "energy_above_hull_meV_per_atom": 0, "magnetic_order": "none"}, "run_times": {"this_property": ["r²SCAN relaxation in a fixed cell for the elastic constants, 7 runs (16 atoms, 72 k-points): from 11 s (2 steps) to 33 s (5 steps) on 16 vCPUs (AMD EPYC), summing to 2.8 min."]}}